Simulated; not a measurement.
{"formula": "KAg2SnF8", "space_group": "P2/m", "property": "effective masses", "method": {"name": "r²SCAN without spin–orbit coupling or phonons, as the bare bands' conductivity masses, averaged over each edge's carriers at 300 K", "program": "The DFT code and BoltzTraP2 26.3.1"}, "notes": ["A carrier's mass is the harmonic mean over directions.", "The distance to the next band is the least at one k-point, among the states within 0.1 eV of the edge.", "The moments are held in their order, which a real crystal may have lost at 300 K. Another order, even of nearly the same energy, can halve or double a heavy mass.", "Values are capped at 50 mₑ. A heavier mass is only rough, and the interpolation's noise can make it far too light.", "The remaining notes are on the crystal's structure and ground state.", "r²SCAN can choose the wrong magnetic order, or give one to a crystal that really has none."], "caution": "Some of these results are doubtful; see the notes after them.", "structure": {"cell": {"a": 4.713, "b": 7.443, "c": 5.321, "beta": 96.01}, "sites": [["K", "1a", 0, 0, 0], ["Ag", "2l", 0.5, 0.2415, 0.5], ["Sn", "1b", 0, 0.5, 0], ["F", "2m", 0.4946, 0, 0.2658], ["F", "2n", 0.3607, 0.5, 0.2376], ["F", "4o", 0.1295, 0.3083, 0.7849]], "relaxed_in": "r²SCAN", "starting_structure": "a calculated one from the Alexandria database"}, "values": {"electron_mass_mₑ": "over 50", "electron_masses_by_direction_mₑ": {"along b": "over 50", "along a": "over 50", "normal to the ab plane": "over 50"}, "electron_density_of_states_mass_mₑ": 21, "effective_density_of_conduction_states_at_300_K_per_cm3": 2.4e+21, "distance_to_the_next_conduction_band_of_its_spin_eV": 2.16, "hole_mass_mₑ": 21, "hole_masses_by_direction_mₑ": {"along b": 12, "at 2° from the normal to the ab plane": 18, "at 2° from a": "over 50"}, "hole_density_of_states_mass_mₑ": 16, "effective_density_of_valence_states_at_300_K_per_cm3": 1.6e+21, "distance_to_the_next_valence_band_of_its_spin_eV": 0.2}, "ground_state": {"method": "r²SCAN", "program": "dft", "energy_above_hull_meV_per_atom": 54, "magnetic_order": "antiferromagnetic"}, "notes_on_the_results": {"notes": ["Electrons: 76 mₑ along b, 89 along a and 1200 normal to the ab plane, with a harmonic mean of 120. Their density-of-states mass, with all bands and valleys, is 20.9 mₑ. At the edge's own wavevector, the next band of its spin lies 2.99 eV higher. Among the states within 0.1 eV of the edge, that vertical distance falls to about 2.16 eV.", "Holes: 11.5 mₑ along b, 18.3 at 2° from the normal to the ab plane and 230 at 2° from a, with a harmonic mean of 20.6. Their density-of-states mass, with all bands and valleys, is 16.0 mₑ. At the edge's own wavevector, the next band of its spin lies 0.31 eV lower. Among the states within 0.1 eV of the edge, that vertical distance falls to about 0.20 eV.", "The gap of these bands, 0.64 eV, is well under HSE06's, 1.38, so their edges may be other states than the real ones, or have other shapes.", "The magnetic cell is twice as large as the crystal's primitive cell. That folds the bands, so the next band can be the same one, brought from another wavevector.", "The remaining notes are on the crystal's structure and ground state.", "Where a spin is spread over several atoms, as here, the gap in r²SCAN was typically about half of HSE06's in our tests."], "on_the_method": {"known_error": "We have no test on magnets or on bands as narrow as its electrons' and holes', whose masses depend strongly on the functional, and whose real carriers often hop as small polarons."}}, "run_times": {"this_property": ["r²SCAN single point with band energies, 5 runs (24 atoms, 120 k-points, spin-polarised): from 34 s (bands at 48 k-points) to 2.6 min (bands at 320 k-points) on 16 vCPUs (Intel Xeon), summing to 7.3 min.", "BoltzTraP2, band interpolation and Boltzmann transport (24 atoms, 8 bands, 165 irreducible k-points): 6 s on 4 vCPUs (Intel Xeon).", "Together these used 1.9 vCPU-hours."]}}